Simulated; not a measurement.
{"formula": "BaMgSe2", "space_group": "Cmcm", "property": "band gap under pressure", "method": {"name": "r²SCAN+rVV10, from cells of slightly less and more volume with the shape and atoms relaxed, at 0 K", "program": "dft", "known_error": "In our tests of r²SCAN on nine mostly stiff crystals without moments, the gap's dE/d ln V was on average 1.0 eV from the measured one and its dE/dP 7 meV per GPa, though a soft crystal's error per GPa can be many times that."}, "notes": ["The remaining notes are on the crystal's structure and ground state.", "The gap in r²SCAN+rVV10 is typically 20 to 30% too narrow, by our tests."], "caution": "Some of these results are doubtful; see the notes after them.", "structure": {"cell": {"a": 4.306, "b": 14.663, "c": 7.44}, "sites": [["Ba", "4c", 0, 0.3818, 0.25], ["Mg", "4c", 0, 0.1177, 0.25], ["Se", "4a", 0, 0, 0], ["Se", "4c", 0, 0.7117, 0.25]], "relaxed_in": "r²SCAN+rVV10", "starting_structure": "a calculated one, made by putting other elements into a structure from the Materials Project or the Crystallography Open Database and relaxing it with the learned potential PET-OMat"}, "values": {"gap_slope_with_pressure_meV_per_GPa": null, "gap_slope_with_log_volume_eV": null, "least_direct_gap_slope_with_log_volume_eV": 4.07, "hydrostatic_bulk_modulus_GPa": 42.9}, "ground_state": {"method": "r²SCAN+rVV10", "program": "dft", "energy_above_hull_meV_per_atom": 28, "band_gap_eV": 2.32, "magnetic_order": "none"}, "notes_on_the_results": {"notes": ["With 2% less and more volume (steps of 0.02 in ln V), and the shape and atoms relaxed, the pressure changes by +0.89 and −0.82 GPa, which is a bulk modulus of 42.9 GPa. Each 1% of volume changes a by 0.23%, b by 0.27% and c by 0.50%.", "The r²SCAN+rVV10 gap changes by −52 meV when squeezed and by +41 meV when stretched. Those make no single slope. The squeezed side alone gives a dE/d ln V of 2.60 eV and the stretched side 2.03, and neither counts as a result.", "The least direct gap changes by −84 meV when squeezed and by +79 meV when stretched, so its dE/d ln V is 4.07 eV and its dE/dP is −94.8 meV per GPa.", "In this method a strain lowers the structure's energy, so it is mechanically unstable, and these results are for it with its symmetry kept."]}, "run_times": {"this_property": ["r²SCAN+rVV10 relaxation in a fixed cell, 4 runs (8 atoms, 160 k-points): from 10 s to 19 s (both of those: 4 steps) on 16 vCPUs (AMD EPYC), summing to 54 s.", "r²SCAN+rVV10 relaxation in a fixed cell, 2 runs (8 atoms, 160 k-points, 2 steps): 7 s each on 16 vCPUs (AMD EPYC).", "r²SCAN+rVV10 single point with band energies, 3 runs (8 atoms, 48 k-points, bands at 26 k-points): 8 to 9 s each on 4 vCPUs (AMD EPYC), summing to 25 s.", "Together these used 20 vCPU-minutes."]}}